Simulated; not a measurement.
{"formula": "Rh(NH3)3Cl3", "space_group": "P2_1/m", "property": "orbital make-up of the electronic states", "method": {"name": "r²SCAN+rVV10, with Löwdin's projections of the states", "program": "our DFT code", "known_error": "In our tests on 61 crystals, our DFT code and VASP agreed within 0.05 eV on a centre and 1 point on a share nine times in ten, but another choice of orbitals often changes a share by 10 to 60% of itself, and typically moves a centre by 0.1 eV, or by 0.3 for an early metal's d and 0.7 for a metal's p."}, "notes": ["Our DFT code projects the states on free atoms' orbitals, made orthogonal by Löwdin's method, and our own script averages over energy, so counts and shares are approximate.", "A shell's centre is the mean energy of the middle 80% of its filled states, over all its element's atoms, and its marks are the means around their 10% and 90% points. Its count includes its share of the bonds, so a formally empty shell has one too.", "What a shell has below the lowest energy that is counted, as in the 2s bands of N, O and F, is left out, so its count can be short.", "Energies are from the valence-band top, and states are counted down to −12 eV. A shell may have gaps between its marks, so its centre is a mean and needn't be a level. Weight in a distant band can pull a mark far out, and the centre too.", "The shares of the highest filled and the lowest empty state are means over any states that are degenerate with them. Those within 0.3 eV can differ, since a flatter band nearby can outweigh that state.", "The rest of the states lies in shells that aren't named, such as most elements' outer s, or in no orbital, as between the atoms. Most metals' empty p shells aren't projected on, so their neighbours' counts and shares take in part of that weight.", "The remaining notes are on the crystal's structure and ground state.", "In a crystal of molecules, the gap in r²SCAN+rVV10 was typically 35 to 45% narrower than by G₀W₀ in our tests."], "values": {"filled_shells": {"Rh 4d": {"electrons_per_atom": 7.6, "centre_eV": -1.73, "lower_mark_eV": -5.1, "upper_mark_eV": -0.2}, "N 2p": {"electrons_per_atom": 4.2, "centre_eV": -6.43, "lower_mark_eV": -7.9, "upper_mark_eV": -3.3}, "H 1s": {"electrons_per_atom": 0.4, "centre_eV": -7.3, "lower_mark_eV": -7.9, "upper_mark_eV": -4.5}, "Cl 3p": {"electrons_per_atom": 5.5, "centre_eV": -2.13, "lower_mark_eV": -3.5, "upper_mark_eV": -0.7}}, "shares_within_0.3_eV_of_the_valence_band_top_percent": {"Rh 4d": 63, "Cl 3p": 32, "N 2p": 2, "H 1s": 2, "the rest": 1}, "shares_within_0.3_eV_of_the_conduction_band_bottom_percent": {"Rh 4d": 53, "N 2p": 18, "Cl 3p": 17, "H 1s": 1, "the rest": 11}, "shares_of_the_highest_filled_state_percent": {"Rh 4d": 61, "Cl 3p": 34, "N 2p": 3, "H 1s": 1, "the rest": 1}, "shares_of_the_lowest_empty_state_percent": {"Rh 4d": 54, "N 2p": 16, "Cl 3p": 16, "H 1s": 1, "the rest": 12}}, "structure": {"cell": {"a": 5.417, "b": 9.691, "c": 6.534, "beta": 94.81}, "sites": [["Rh", "2e", 0.0174, 0.25, 0.2872], ["N", "2e", 0.1982, 0.25, 0.0241], ["N", "4f", 0.2541, 0.0988, 0.4048], ["H", "2e", 0.3869, 0.25, 0.0501], ["H", "4f", 0.1471, 0.1645, 0.9398], ["H", "4f", 0.2328, 0.0113, 0.318], ["H", "4f", 0.2207, 0.0719, 0.5514], ["H", "4f", 0.4361, 0.127, 0.4068], ["Cl", "2e", 0.8124, 0.25, 0.5964], ["Cl", "4f", 0.2498, 0.5757, 0.8568]], "relaxed_in": "r²SCAN+rVV10", "starting_structure": "a calculated one from the Materials Project"}, "ground_state": {"method": "r²SCAN+rVV10", "program": "our DFT code", "energy_above_hull_meV_per_atom": 0, "magnetic_order": "none"}, "run_times": {"this_property": ["Our DFT code, r²SCAN+rVV10 single point with density of states (32 atoms, 60 k-points, 594-point k-mesh for the density of states): 38 s on 16 vCPUs (AMD EPYC)."]}}